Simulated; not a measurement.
{"formula": "Cu2CdSiSe3S", "space_group": "Cm", "property": "band gap under pressure", "method": {"name": "r²SCAN, from cells of slightly less and more volume with the shape and atoms relaxed, at 0 K", "program": "dft", "known_error": "In our tests of r²SCAN on nine mostly stiff crystals without moments, the gap's dE/d ln V was on average 1.0 eV from the measured one and its dE/dP 7 meV per GPa, though a soft crystal's error per GPa can be many times that."}, "notes": ["The remaining notes are on the crystal's structure and ground state.", "r²SCAN puts Cu's and Ag's filled d levels too high, so such a compound's gap is typically 0.6 to 1.1 eV too narrow, and can close."], "values": {"gap_slope_with_pressure_meV_per_GPa": 56.2, "gap_slope_with_log_volume_eV": -3.95, "least_direct_gap_slope_with_log_volume_eV": -3.95, "hydrostatic_bulk_modulus_GPa": 70.3}, "structure": {"cell": {"a": 7.996, "b": 8.022, "c": 6.658, "beta": 126.3}, "sites": [["Cu", "4b", 0, 0.2357, 0], ["Cd", "2a", 0.4883, 0, 0.4791], ["Si", "2a", 0.9994, 0, 0.4806], ["Se", "2a", 0.6423, 0, 0.2172], ["Se", "4b", 0.1274, 0.2235, 0.7484], ["S", "2a", 0.0897, 0, 0.2321]], "relaxed_in": "r²SCAN", "starting_structure": "a calculated one from the Open Quantum Materials Database"}, "ground_state": {"method": "r²SCAN", "program": "dft", "energy_above_hull_meV_per_atom": 7, "band_gap_eV": 0.92, "magnetic_order": "none"}, "notes_on_the_results": {"notes": ["With 2% less and more volume (steps of 0.02 in ln V), and the shape and atoms relaxed, the pressure changes by +1.47 and −1.34 GPa, which is a bulk modulus of 70.3 GPa. Each 1% of volume changes a by 0.30%, b by 0.28% and c by 0.37%, and the angles too.", "The r²SCAN gap changes by +80 meV when squeezed and by −78 meV when stretched, so dE/d ln V is −3.95 eV and dE/dP is 56.2 meV per GPa.", "The gap stays direct, so the least direct gap has nearly the same slope."]}, "run_times": {"this_property": ["r²SCAN relaxation in a fixed cell, 7 runs (8 atoms, 245 k-points): from 10 s (1 step) to 32 s (5 steps) on 16 vCPUs (AMD EPYC), summing to 2.5 min.", "r²SCAN single point with band energies, 3 runs (8 atoms, 128 k-points, bands at 73 k-points): 19 to 20 s each on 4 vCPUs (AMD EPYC), summing to 58 s.", "Together these used 43 vCPU-minutes."]}}